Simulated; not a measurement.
{"formula": "SrCaLaBiO6", "space_group": "Pc", "property": "large polarons", "method": {"name": "r²SCAN, by Fröhlich's model and Feynman's solution of it, from the band masses, the Born charges and the vibrations at Γ", "program": "dft", "known_error": "In our tests on six simple semiconductors and halides, the electrons' coupling lay within 20% of the value that follows from measurements in five (listed by Devreese, arXiv:cond-mat/0004497) and was half of it in CuCl (whose measured phonon we took from memory), and holes, edges of d or f bands and compounds of Pb, Bi or Po weren't tested."}, "notes": ["Spin–orbit coupling is left out. Where an edge is made of the levels of Bi, other than s levels, it can change that carrier's mass severalfold, and the other values change with the mass.", "Masses are in electron masses, at the polar phonons' energy from each band edge, and α is the Fröhlich coupling. The model leaves out short-range forces, which can trap a carrier whatever its α.", "Here k is in the reciprocal vectors of the cell that is given.", "The remaining notes are on the crystal's structure and ground state.", "The gap in r²SCAN is typically 20 to 30% too narrow, by our tests."], "values": {"electron_frohlich_coupling": 2.9, "electron_polaron_binding_meV": 163, "electron_polaron_mass_m_e": 1.6, "hole_frohlich_coupling": null, "hole_polaron_binding_meV": null, "hole_polaron_mass_m_e": null, "mean_longitudinal_polar_phonon_meV": 54}, "structure": {"cell": {"a": 5.848, "b": 6.068, "c": 10.244, "beta": 124.91}, "sites": [["Sr", "2a", 0, 0.2026, 0], ["Ca", "2a", 0.2636, 0.2455, 0.7499], ["La", "2a", 0.5267, 0.3075, 0.497], ["Bi", "2a", 0.7635, 0.2472, 0.2504], ["O", "2a", 0.1213, 0.2057, 0.4868], ["O", "2a", 0.4259, 0.301, 0.013], ["O", "2a", 0.5271, 0.0657, 0.3085], ["O", "2a", 0.632, 0.474, 0.8147], ["O", "2a", 0.8737, 0.0463, 0.6877], ["O", "2a", 0.9993, 0.4439, 0.201]], "relaxed_in": "r²SCAN", "starting_structure": "a calculated one from the Materials Project"}, "ground_state": {"method": "r²SCAN", "program": "dft", "energy_above_hull_meV_per_atom": 0, "magnetic_order": "none"}, "notes_on_the_results": {"notes": ["ε∞ is 4.16 and ε₀ is 19.2, and 1/ε∞ − 1/ε₀, as a mean over directions, is 0.188. The longitudinal polar modes that screen most lie between 20 and 76 meV. One mean stands for them only roughly.", "Electrons, at Γ: the conductivity mass is 0.89, and α uses ⟨√m⟩² = 0.89. Summed over the polar modes, α is 2.90, and with a mean phonon of 54 meV the length √(ħ/2mω) is 8.9 Å. The polaron is bound by 163 meV, and its mass is 1.6.", "Holes, at a point near k = (0.03, 0.5, −0.41): the conductivity mass is 4.1, and α uses ⟨√m⟩² = 4.7, over 2 bands. Summed over the polar modes, α is 6.72, and with a mean phonon of 54 meV the length √(ħ/2mω) is 3.9 Å. The polaron is bound by 412 meV, and its mass is 88. With the band's anisotropy, the coupling is taken to add to the polaron's mass as α = 7.50 would in a round band. The bands' mixing, which is left out, would make the polaron heavier. By direction and band, the masses run from about 1.9 to 14 or more, so one mass stands for them only roughly. The polaron's binding and mass are unsure, since so strongly coupled a carrier may well trap itself and hop, which a large polaron's model doesn't describe. None of these numbers for the holes counts as a value, since in r²SCAN another valley at the zone-boundary point k = (0.5, 0, −1), or a flat stretch of the band, lies within 0.05 eV of their edge, and the model leaves that out."]}, "run_times": {"this_property": ["r²SCAN DFPT Γ-point phonons, permittivity and Born charges with their ground state (20 atoms, 36 k-points, further k-points of its own for the field's response): 57 s on 16 vCPUs (AMD EPYC).", "r²SCAN single point with band energies, 2 runs (20 atoms, 36 k-points): 32 s (bands at 105 k-points) and 41 s (bands at 197 k-points) on 16 vCPUs (Intel Xeon).", "r²SCAN single point with band energies, 4 runs (20 atoms, 36 k-points): from 31 s (bands at 1 k-point) to 60 s (bands at 15 k-points) on 4 vCPUs (Intel Xeon), summing to 3.0 min.", "Together these used 47 vCPU-minutes."]}}